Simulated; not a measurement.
{"formula": "Sc2ZrIr", "space_group": "Pnma", "property": "Mössbauer parameters", "of": {"nucleus": "193Ir"}, "method": {"name": "r²SCAN", "program": "dft", "known_error": "These runs use's own PAW data, which differ from the ground state's."}, "notes": ["Spin–orbit coupling is left out, which can move the gradients at and beside Ir. In our tests it moved some heavy elements' by next to nothing, and Bi's in Bi₂Se₃ by over half."], "structure": {"cell": {"a": 6.649, "b": 8.769, "c": 5.944}, "sites": [["Sc", "8d", 0.1785, 0.059, 0.1767], ["Zr", "4c", 0.0275, 0.25, 0.6134], ["Ir", "4c", 0.3888, 0.25, 0.4633]], "relaxed_in": "r²SCAN", "starting_structure": "a calculated one from the Alexandria database"}, "values": {"sites": {"Ir": {"isomer_shift_mm_per_s": 2.97, "quadrupole_splitting_mm_per_s": 5.33, "Vzz_1e21_V_per_m2": 33.2, "asymmetry": 0.51, "Vzz_axis": "along a"}}}, "ground_state": {"method": "r²SCAN", "program": "dft", "energy_above_hull_meV_per_atom": 78, "magnetic_order": "none"}, "notes_on_the_results": {"notes": ["The parameters are for atoms at rest. Velocities are for the γ ray of 73 keV. The splitting has the sign of eQVzz, for the ground level's tabulated quadrupole moment Q of +751 mb (Stone, IAEA, INDC(NDS)-0833, 2021).", "By Löwdin's projections in the DFT code, Ir's d orbitals hold 8.09 electrons, and dxy + dx²−y² − (dxz + dyz)/2 − dz² is +0.02, with z along the axis of Vzz. These counts move charge from anions to cations, so they compare only between sites with like neighbours, and to about 0.03 electron. A positive imbalance makes Vzz more positive, but uneven p orbitals, which aren't counted, often outweigh it.", "The isomer shift is against Ir metal, from the density at the nucleus by a straight line that is fitted to the measured shifts of 7 sites. So few sites make the known error itself unsure, and five of them are complex ions, which we calculated in salts of our own choice."]}, "run_times": {"this_property": ["r²SCAN single point with electric field gradients (16 atoms, 540 k-points): 2.1 min on 4 vCPUs (Intel Xeon).", "r²SCAN single point with electric field gradients on a coarser k-mesh as a check (16 atoms, 240 k-points): 48 s on 4 vCPUs (Intel Xeon).", "r²SCAN single point (16 atoms, 240 k-points): 36 s on 16 vCPUs (Intel Xeon).", "Together these used 21 vCPU-minutes."]}}